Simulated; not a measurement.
{"formula": "La2ScAl2", "space_group": "P4/mbm", "property": "orbital make-up of the electronic states", "method": {"name": "r²SCAN, with Löwdin's projections of the states", "program": "our DFT code", "known_error": "In our tests on 61 crystals, our DFT code and VASP agreed within 0.05 eV on a centre and 1 point on a share nine times in ten, but another choice of orbitals often changes a share by 10 to 60% of itself, and typically moves a centre by 0.1 eV, or by 0.3 for an early metal's d and 0.7 for a metal's p."}, "notes": ["Our DFT code projects the states on free atoms' orbitals, made orthogonal by Löwdin's method, and our own script averages over energy, so counts and shares are approximate.", "A shell's centre is the mean energy of the middle 80% of its filled states, over all its element's atoms, and its marks are the means around their 10% and 90% points. Its count includes its share of the bonds, so a formally empty shell has one too.", "Energies are from the Fermi level, and states are counted down to −12 eV, or −17 for La 5d, Sc 3d and Al 3p. A shell may have gaps between its marks, so its centre is a mean and needn't be a level. Weight in a distant band can pull a mark far out, and the centre too.", "Densities of states are of both spins, and are converged to about 5%, except beside narrow peaks and in dips. Those at the Fermi level are averaged over about 0.1 eV, so beside a steep edge they take in its tail.", "The rest of the states lies in shells that aren't named, such as most elements' outer s, or in no orbital, as between the atoms. Most metals' empty p shells aren't projected on, so their neighbours' counts and shares take in part of that weight.", "The d shells of La and Sc are wide enough to take in part of the neighbours' states, so their weight in the filled states and at the Fermi level can be too high.", "The f shell of La is empty in the free atom, so its count is mixed in from other states, and its weight in the filled states and at the Fermi level depends much on the projection."], "structure": {"cell": {"a": 7.792, "c": 4.726}, "sites": [["La", "4g", 0.1747, 0.6747, 0], ["Sc", "2b", 0, 0, 0.5], ["Al", "4h", 0.3783, 0.8783, 0.5]], "relaxed_in": "r²SCAN", "starting_structure": "a calculated one from the Alexandria database"}, "values": {"filled_shells": {"La 5d": {"electrons_per_atom": 2.3, "centre_eV": -1.15, "lower_mark_eV": -4.2, "upper_mark_eV": -0.2}, "La 4f": {"electrons_per_atom": 0.1, "centre_eV": -0.67, "lower_mark_eV": -2.7, "upper_mark_eV": -0.1}, "Sc 3d": {"electrons_per_atom": 1.5, "centre_eV": -0.72, "lower_mark_eV": -3.0, "upper_mark_eV": -0.1}, "Al 3p": {"electrons_per_atom": 2.4, "centre_eV": -1.23, "lower_mark_eV": -5.0, "upper_mark_eV": -0.2}}, "states_at_the_fermi_level_per_eV_per_atom": 1.13, "mean_states_per_eV_per_atom_in_ranges_from_the_fermi_level": {"−1.5 to 0 eV": 1.12, "−0.3 to 0 eV": 1.6, "0 to 0.3 eV": 0.66, "0 to 1.5 eV": 1.01}, "shares_at_the_fermi_level_percent": {"La 5d": 37, "Al 3p": 32, "Sc 3d": 18, "La 4f": 4, "the rest": 9}, "states_at_the_fermi_level_per_eV_per_atom_of_its_element": {"La 5d": 1.05, "La 4f": 0.099, "Sc 3d": 0.99, "Al 3p": 0.91}}, "ground_state": {"method": "r²SCAN", "program": "our DFT code", "energy_above_hull_meV_per_atom": 100, "magnetic_order": "none"}, "notes_on_the_results": {"notes": ["Within 1.5 eV of the Fermi level the density of states, per eV and atom and averaged over about 0.1 eV, is highest (2.02) at +0.80 eV. It stays above half of that from +0.48 to +1.03 eV. Within 1.5 eV of the Fermi level it is lowest (0.35) at +0.30 eV."]}, "run_times": {"this_property": ["Our DFT code, r²SCAN single point with density of states (10 atoms, 200 k-points, 1,134-point k-mesh for the density of states): 18 s on 16 vCPUs (AMD EPYC)."]}}